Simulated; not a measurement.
{"formula": "Mn5Ru", "space_group": "C2/m", "property": "Bader charges", "method": {"name": "r²SCAN, with Bader's analysis of the density", "program": "our DFT code", "known_error": "In our tests on over 100 crystals, our DFT code's and VASP's mean charges of an element differed by 0.01 e in the median, and by about 0.3 e at most, in perchlorates, where our DFT code's match a calculation with all the electrons."}, "notes": ["Sites are numbered by element in the order of the structure's list, and are given only where an element's atoms differ by 0.05 e or more.", "A Bader charge is not an oxidation state: in a salt it's usually smaller, and in an alloy it also counts how the atoms share the space.", "Our own script averages the atoms' charges, and gives any maximum of the density on a bond between two like atoms of a non-metal or metalloid to those atoms.", "Electrons between the atoms, as in an electride, count as an atom's unless the density has a maximum there.", "The remaining notes are on the crystal's structure and ground state.", "r²SCAN can give a metal moments that are too large, or that the real one lacks, and can choose the wrong order.", "r²SCAN's large moments on Mn made several metals' volumes over 5% too large in our tests."], "caution": "The crystal's structure or ground state is in some doubt; see the notes after the results.", "values": {"mean_charges_e": {"Mn": 0.22, "Ru": -1.08}, "charges_of_unlike_sites_e": {"Mn1": 0.13, "Mn2": 0.26, "Mn3": 0.21}, "mean_basin_volumes_Å3": {"Mn": 13.1, "Ru": 19.0}}, "structure": {"cell": {"a": 8.964, "b": 3.488, "c": 5.706, "beta": 108.51}, "sites": [["Mn", "2a", 0, 0, 0], ["Mn", "4i", 0.3273, 0, 0.6623], ["Mn", "4i", 0.3374, 0, 0.1696], ["Ru", "2c", 0, 0, 0.5]], "relaxed_in": "r²SCAN", "starting_structure": "a calculated one from the Alexandria database"}, "ground_state": {"method": "r²SCAN", "program": "our DFT code", "energy_above_hull_meV_per_atom": 6, "magnetic_order": "antiferromagnetic"}, "notes_on_the_results": {"notes": ["The remaining notes are on the crystal's structure and ground state.", "The crystal's relaxation moved far from the starting structure.", "The crystal's relaxation began in space group Cm with 6 atoms in the primitive cell, and ended within 0.03 Å of the higher symmetry of space group C2/m."]}, "run_times": {"this_property": ["Our DFT code, r²SCAN single point with Bader charges (12 atoms, 480 k-points, spin-polarised): 37 s on 16 vCPUs (AMD EPYC)."]}}